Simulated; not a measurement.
{"fragment": "Ru(C2H4)Cl3", "formula": "RuC2H4Cl3", "face": "Ru(0001)", "about": "Part of a network of reactions for the thermal atomic layer deposition of Ru on itself. The slab was cut from the crystal at rev-vdW-DF2's lattice (a = 2.711, c = 4.276 Å), and is 6.4 Å thick, with its lowest 50% of atoms held. In rev-vdW-DF2's tests of this slab with Cl, CO and an adatom, a finer k-mesh than the energies' moved an energy of adsorption by up to 0.01 eV (0.5%), a wider cell (where the site was the same) by 0.01 eV (0.6%), and more held layers by 0.07 eV (3.3%), where the percentages are of those energies' mean size.", "method": "Plane-wave PAW DFT. rev-vdW-DF2 made the structures and vibrations, from starts that learned potentials proposed, and r²SCAN+rVV10, optB88-vdW and RPBE are single points on those structures. optB88-vdW is close kin to rev-vdW-DF2, so their agreement shows little, and RPBE has no dispersion, so it binds large fragments too weakly. A star marks what is adsorbed. Each fragment is alone in its cell on a clean face, where a film that grows is crowded and rough. Energies are electronic, with no zero-point energy unless they say so. The slab is Ru64, with its lowest 32 atoms held, in a cell of 1.02 nm² by 25 Å, with a dipole correction. Its k-mesh is 2×2 shifted for structures and 3×3 shifted for energies, which are extrapolated from a Gaussian smearing of 0.2 eV. Each energy had a search for lower electronic states. rev-vdW-DF2's also tested for a magnet, and the other methods have spin only where it found one. Free molecules and solids were relaxed in rev-vdW-DF2 too, in cells and meshes of their own, and each method has one cutoff for them and the slab. Atoms count as bonded within 1.22 times the sum of their covalent radii plus 0.1 Å, and hollows of different stacking aren't told apart. Wavenumbers are with the slab held still, so by the reduced mass the stretch of a bond to one of its atoms is too low, by up to about half where that atom is much the lighter.", "search": "The learned potential PET-MAD relaxed 112 starts, which were made by docking it at random sites. It then tried 96 changes to the lowest. Another learned potential relaxed 144 more starts. DFT relaxed 5 of the proposed structures.", "known_errors": ["Against 9 binding energies of H, O and small molecules on Ru, Rh and Ir, derived from measurements, the mean absolute error was 0.33 eV (29% of the mean size) in rev-vdW-DF2, 0.49 (43%) in r²SCAN+rVV10, 0.33 (29%) in optB88-vdW and 0.29 (25%) in RPBE. In rev-vdW-DF2, all of them were too strong. RPBE's error is mostly that of NH₃ and two alkanes, which it binds too weakly or not at all. In rev-vdW-DF2, 7 differences between them of over 0.2 eV (0.61 on average) were 25% off, and 100% had the right sign. So rev-vdW-DF2 missed our pass mark (0.2 eV and 25%, with differences under 50% off and 85% right in sign). Trends between faces are barely tested. No measured case had a halogen, a precursor or a large ligand, or was on Mo or a compound.", "In all 26 whole reactions that were checked against tabulated enthalpies (of metal halides, carbonyls and RuO₄), all four methods put the way from the gaseous precursor to the film too far uphill, by a mean 1.6 to 1.9 eV a molecule (47% to 57% of the mean size). Their spread doesn't show this error, and how it's shared among the steps is unknown.", "A random 75 early fragments were searched again, about three times as hard and from another seed. In rev-vdW-DF2 that found a state over 0.1 eV lower (3% of a mean formation energy) in 6 of them, by at most 0.8 eV. The larger ones among them had had about 50 to 65 starts on PET-MAD, where later ones have 112."], "first_starts_that_became_something_else_on_PET-MAD": {"Ru(C2H4)Cl* + 2 Cl*": 15, "Ru(C2H4)Cl2* + Cl*": 10, "RuH(CH2CH)Cl2* + Cl*": 3, "Ru(CH2CH)Cl3* + H*": 1}, "formation_energy_eV": {"reaction": "Ru(solid) + 2 CH4(g) + 3 HCl(g) → Ru(C2H4)Cl3* + 3.5 H2(g)", "rev-vdW-DF2": -1.96, "r²SCAN+rVV10": -2.43, "optB88-vdW": -2.0, "RPBE": 0.59, "range": "3.02 eV, 173% of their mean size (0.47 eV without RPBE)", "signs": "differ, but only by RPBE's"}, "in_rev-vdW-DF2": {"bonded": "Ru to 3 Ru; C to 3 Ru; Cl to 2 Ru (×2); Cl to 1 Ru", "bonds_to_the_slab_Å": {"Ru1–Ru(s)": [2.45, 2.73, 2.89], "C5–Ru(s)": [2.16, 2.37, 2.47], "Cl8–Ru(s)": [2.51, 2.54], "Cl9–Ru(s)": [2.4], "Cl10–Ru(s)": [2.46, 2.81]}, "own_bonds_Å": {"Ru1–C2": 2.1, "C2–C5": 1.52, "C5–H6": 1.15, "Ru1–Cl8": 2.63, "Ru1–Cl9": 2.37, "Ru1–Cl10": 2.39}, "bader_charge_e": -1.23, "bader_charges_e": {"Ru1": 0.53, "C2": -0.14, "C5": -0.29, "Cl8": -0.47, "Cl9": -0.45, "Cl10": -0.45}, "work_function_eV": {"clean": 5.3, "with_it": 4.79}, "d_band_centre_of_the_bonded_atoms_when_clean_eV": -1.46, "largest_move_of_a_slab_atom_Å": 0.13, "wavenumbers_cm-1": "47 63 82 133 140 157 180 189 196 203 205 241 249 280 315 381 486 630 713 917 980 1019 1141 1197 1245 1368 2458 2600 2834 2964", "poses_and_their_eV_above_it_on_the_structures_mesh": [["Ru to 3 Ru; C to 3 Ru; Cl to 2 Ru (×2); Cl to 1 Ru", 0.0], ["Ru to 3 Ru; C to 3 Ru; H to 1 Ru (×2); Cl to 2 Ru (×2); Cl to 1 Ru", 0.07], ["Ru to 3 Ru; Cl to 1 Ru; Cl to 2 Ru (×2)", 0.38]], "structure_Å": "Ru1 0.00 0.00 2.13; C2 1.30 1.54 2.69; H3 0.82 1.73 3.68; H4 2.33 1.18 2.84; C5 1.29 2.77 1.80; H6 2.21 3.42 2.00; H7 0.39 3.42 2.05; Cl8 -1.81 -1.90 2.11; Cl9 -1.80 1.51 2.46; Cl10 1.72 -1.66 2.22; Ru(s) -0.14 -0.97 -0.12; Ru(s) -1.53 1.35 0.08; Ru(s) 1.20 1.41 0.12; Ru(s) 2.57 3.67 0.02; Ru(s) -0.13 3.73 0.02; Ru(s) -1.50 -3.31 0.02; Ru(s) -2.88 -1.04 0.01; Ru(s) 1.23 -3.33 0.02; Ru(s) 2.59 -1.01 0.02"}, "doubts": ["Some of these results are doubtful; see the notes after them."], "notes_on_the_results": {"doubts": ["In DFT 2 of its 5 starts didn't stay whole, and the lowest of those became Ru(C2H4)Cl2* + Cl*, so this minimum may be a high and short-lived one, whose energy is no guide to how strongly the face binds it."]}, "run_times": ["a search for a fragment's poses with the learned potential PET-MAD (74 atoms): 447 s on 16 vCPUs (AMD EPYC).", "relaxations with a learned potential, and not DFT (74 atoms): 22 s on one shared H100.", "rev-vdW-DF2 relaxation of a slab, 6 runs (64 to 74 atoms): 29 to 771 s each on 16 vCPUs (AMD EPYC, Intel Xeon).", "rev-vdW-DF2 single point on a slab, with a search for lower electronic states, 3 runs (64 to 74 atoms): 18 to 449 s each on 16 vCPUs (AMD EPYC, Intel Xeon).", "r²SCAN+rVV10 single point on a slab, with a search for lower electronic states, 2 runs (64 to 74 atoms): 115 to 246 s each on 16 vCPUs (AMD EPYC, Intel Xeon).", "optB88-vdW single point on a slab, with a search for lower electronic states, 2 runs (64 to 74 atoms): 35 to 60 s each on 16 vCPUs (AMD EPYC).", "RPBE single point on a slab, with a search for lower electronic states, 2 runs (64 to 74 atoms): 31 to 165 s each on 16 vCPUs (AMD EPYC).", "rev-vdW-DF2 force constants of an adsorbate by finite differences in the DFT code, 2 runs (74 atoms): 527 to 570 s each on 16 vCPUs (AMD EPYC, Intel Xeon)."]}